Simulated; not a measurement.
{"formula": "La2GeI2", "space_group": "R-3m", "property": "point defect", "of": {"defect": "V on La's site"}, "method": {"name": "HSE06 supercell at one k-point, with the atoms held where r²SCAN+rVV10 left them after a search in PBEsol, and corrected for its size", "program": "VASP 6.6.1, with our DFT code for the band gap and the permittivities, and pydefect 0.10.1 for the correction", "known_error": "Twelve levels of V to Ni in five semiconductors, none an oxide or halide, lay 0.2 eV too near the valence band on average and up to 0.75."}, "notes": ["Charges from +2 to −2 were calculated, in a supercell of 50 atoms whose images lie 11.8 Å apart. There, at one mean-value k-point, away from Γ, VASP relaxed 27 defect structures with PBEsol, and then, with r²SCAN+rVV10, the best at each charge that the defect held. A relaxation stops, often at its first step in the second functional, once it is predicted to gain under 4 meV more in the first or 8 meV in the second, and that gain is counted. One that runs out of steps may have up to 50 meV left. The size correction (after Kumagai and Oba) uses a static permittivity of 7 to 35 by axis.", "Only the nearest neighbours are listed, so longer bonds may be left out."], "caution": "Some of these results are doubtful; see the notes after them.", "structure": {"cell": {"a": 4.47, "c": 32.493}, "sites": [["La", "6c", 0, 0, 0.3851], ["Ge", "3a", 0, 0, 0], ["I", "6c", 0, 0, 0.2183]], "relaxed_in": "r²SCAN+rVV10", "starting_structure": "a measured one from the Crystallography Open Database"}, "values": {"host_band_gap_eV": 0.7, "stable_charges": [1, 0, -1], "transition_levels": [{"charges": "+1/0", "above_valence_band_eV": 0.21, "below_conduction_band_eV": 0.49}, {"charges": "0/-1", "above_valence_band_eV": 0.3, "below_conduction_band_eV": 0.4}]}, "ground_state": {"method": "r²SCAN+rVV10", "program": "our DFT code", "energy_above_hull_meV_per_atom": 0, "magnetic_order": "none"}, "notes_on_the_results": {"notes": ["VASP then ran HSE06 on five of the defect's structures and on the perfect cell, with the atoms held. Those are the states that were stable in r²SCAN or might become so, with any other spin that lay lowest in PBEsol but that neither of the two could hold, and the hybrid hasn't tested any other charge. The valence-band top is the perfect cell's highest level, moved by r²SCAN's step from its k-point to the true top, and the gap of 0.7 eV is HSE06's by our DFT code. These values leave out spin–orbit coupling, which narrows the ground state's gap by 0.08 eV.", "As the Fermi level rises through the gap, the defect's charge goes from +1 to 0, then −1. (+1/0) lies 0.21 eV above the valence-band top and 0.49 eV below the conduction-band bottom. (0/−1) lies 0.30 eV above the valence-band top and 0.40 eV below the conduction-band bottom.", "Counting from the valence-band top, the study from r²SCAN+rVV10's energies, in the same gap, has (+2/+1) at 0.19 eV; (+1/0) at 0.36 eV; (0/−1) at 0.45 eV.", "At a charge of +1, with one unpaired electron and 74% of the atoms' spin on one V, it has 3 Ge at 2.60 to 2.65 Å and 3 I at 3.23 to 3.27 Å, where La had 3 Ge at 3.08 Å and 3 I at 3.30 Å, and lies 0.6 Å off the site. At a charge of 0, with two unpaired electrons and 85% of the atoms' spin on one V, it has 3 Ge at 2.69 to 2.78 Å and 3 I at 3.18 to 3.27 Å, where La had 3 Ge at 3.08 Å and 3 I at 3.30 Å, and lies 0.5 Å off the site. At a charge of −1, with three unpaired electrons and 92% of the atoms' spin on one V, it has 3 Ge at 2.79 to 2.82 Å and 3 I at 3.20 to 3.24 Å, where La had 3 Ge at 3.08 Å and 3 I at 3.30 Å, and lies 0.5 Å off the site.", "In HSE06 some of the charge is in a band at a charge of −2, so that state is left out.", "Where V has a partly filled d or f shell, its levels are less sure, since its structures and spins come from semilocal functionals, and a hybrid too can misplace such a shell. Much of the conduction-band bottom lies on La, whose 4f levels r²SCAN+rVV10 misplaces, so the defect's levels are less sure than usual.", "The charge 0 is stable by only 0.04 eV, which is within this method's error, so it may not be stable at all.", "The remaining notes are on the crystal's structure and ground state.", "At its size, the gap in r²SCAN+rVV10 is typically 20 to 40% too narrow, by our tests, and can be under half the real one."]}, "run_times": {"this_property": ["Our DFT code, r²SCAN single point, 2 runs (5 atoms): 6 s (50 k-points) and 8 s (338 k-points) on 4 vCPUs (AMD EPYC).", "Our DFT code, r²SCAN single point with band energies, 2 runs (5 atoms, 121 k-points): 9 s (bands at 95 k-points) and 9 s (bands at 34 k-points) on 4 vCPUs (AMD EPYC).", "Our DFT code, HSE06 single point with band energies (5 atoms, 100 k-points, bands at 3 k-points): 80 s on 16 vCPUs (Intel Xeon).", "Our DFT code, r²SCAN single point with band energies (5 atoms, 98 k-points, bands at 4 k-points): 9 s on 4 vCPUs (Intel Xeon).", "Our DFT code, r²SCAN DFPT Γ-point phonons, permittivity and Born charges with their ground state (5 atoms, 338 k-points, further k-points of its own for the field's response): 88 s on 16 vCPUs (Intel Xeon).", "pydefect, finite-size charge corrections, 30 runs: 2 to 4 s each on 4 vCPUs, summing to 76 s.", "Its runs, timed or not, include those on the perfect crystal, and the semilocal search for the defect's structures."]}}